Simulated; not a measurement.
{"formula": "C4H6CdClN2O4P", "space_group": "P-1", "property": "band gap under pressure", "method": {"name": "r²SCAN+rVV10, from cells of slightly less and more volume with the shape and atoms relaxed, at 0 K", "program": "dft", "known_error": "In our tests of r²SCAN on nine mostly stiff crystals without moments, the gap's dE/d ln V was on average 1.0 eV from the measured one and its dE/dP 7 meV per GPa, though a soft crystal's error per GPa can be many times that."}, "notes": ["Its molecules, chains or layers are only weakly bound to one another, so the modulus, and any slope per GPa, is rough.", "The remaining notes are on the crystal's structure and ground state.", "The gap in r²SCAN+rVV10 is typically 20 to 30% too narrow, by our tests."], "caution": "Some of these results are doubtful; see the notes after them.", "values": {"gap_slope_with_pressure_meV_per_GPa": -63.6, "gap_slope_with_log_volume_eV": 1.51, "least_direct_gap_slope_with_log_volume_eV": null, "hydrostatic_bulk_modulus_GPa": 23.8}, "structure": {"cell": {"a": 5.633, "b": 6.894, "c": 11.432, "alpha": 78.14, "beta": 76.51, "gamma": 72.62}, "sites": [["Cd", "2i", 0.0014, 0.4657, 0.1793], ["C", "2i", 0.3172, 0.0641, 0.74], ["C", "2i", 0.3094, 0.9882, 0.1395], ["C", "2i", 0.4823, 0.1131, 0.2611], ["C", "2i", 0.4923, 0.1885, 0.8599], ["P", "2i", 0.4611, 0.3178, 0.3444], ["O", "2i", 0.0825, 0.7863, 0.4516], ["O", "2i", 0.2759, 0.6617, 0.6649], ["O", "2i", 0.2666, 0.5023, 0.2945], ["O", "2i", 0.3668, 0.2422, 0.4807], ["N", "2i", 0.3049, 0.2139, 0.8004], ["N", "2i", 0.2977, 0.1383, 0.1993], ["H", "2i", 0.1675, 0.7499, 0.5218], ["H", "2i", 0.1675, 0.6799, 0.3992], ["H", "2i", 0.1606, 0.0109, 0.0888], ["H", "2i", 0.164, 0.0817, 0.6932], ["H", "2i", 0.1815, 0.2329, 0.5036], ["H", "2i", 0.483, 0.3096, 0.9093], ["Cl", "2i", 0.1919, 0.6619, 0.9723]], "relaxed_in": "r²SCAN+rVV10", "starting_structure": "a measured one from the Crystallography Open Database"}, "ground_state": {"method": "r²SCAN+rVV10", "program": "dft", "energy_above_hull_meV_per_atom": 207, "band_gap_eV": 3.18, "magnetic_order": "none"}, "notes_on_the_results": {"notes": ["With 2% less and more volume (steps of 0.02 in ln V), and the shape and atoms relaxed, the pressure changes by +0.53 and −0.42 GPa, which is a bulk modulus of 23.8 GPa. Each 1% of volume changes a by 0.29%, b by 0.53% and c by 0.13%, and the angles too.", "The r²SCAN+rVV10 gap changes by −32 meV when squeezed and by +28 meV when stretched, so dE/d ln V is 1.51 eV and dE/dP is −63.6 meV per GPa.", "The least direct gap changes by −41 meV when squeezed and by +19 meV when stretched. Those make no single slope. The squeezed side alone gives a dE/d ln V of 2.07 eV and the stretched side 0.96, and neither counts as a result."]}, "run_times": {"this_property": ["r²SCAN+rVV10 relaxation in a fixed cell, 11 runs (38 atoms, 105 k-points): from 21 s (1 step) to 72 s (8 steps) on 16 vCPUs (AMD EPYC), summing to 9.9 min.", "r²SCAN+rVV10 single point with band energies, 3 runs (38 atoms, 24 k-points, bands at 77 k-points): 17 to 18 s each on 16 vCPUs (AMD EPYC), summing to 52 s.", "Together these used 2.9 vCPU-hours."]}}